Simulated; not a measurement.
{"formula": "Ca3Al2Ge4", "space_group": "C2/m", "property": "Bader charges", "method": {"name": "r²SCAN, with Bader's analysis of the density", "program": "our DFT code", "known_error": "In our tests on over 100 crystals, our DFT code's and VASP's mean charges of an element differed by 0.01 e in the median, and by about 0.3 e at most, in perchlorates, where our DFT code's match a calculation with all the electrons."}, "notes": ["Sites are numbered by element in the order of the structure's list, and are given only where an element's atoms differ by 0.05 e or more.", "A Bader charge is not an oxidation state: in a salt it's usually smaller, and in an alloy it also counts how the atoms share the space.", "Our own script averages the atoms' charges, and gives any maximum of the density on a bond between two like atoms of a non-metal or metalloid to those atoms.", "Electrons between the atoms, as in an electride, count as an atom's unless the density has a maximum there."], "caution": "The crystal's structure or ground state is in some doubt; see the notes after the results.", "structure": {"cell": {"a": 12.285, "b": 4.049, "c": 8.621, "beta": 111.49}, "sites": [["Ca", "2a", 0, 0, 0], ["Ca", "4i", 0.3935, 0, 0.3101], ["Al", "4i", 0.295, 0, 0.6461], ["Ge", "4i", 0.0968, 0, 0.3882], ["Ge", "4i", 0.2913, 0, 0.9451]], "relaxed_in": "r²SCAN", "starting_structure": "a calculated one from the Alexandria database"}, "values": {"mean_charges_e": {"Ca": 1.38, "Al": 1.59, "Ge": -1.83}, "charges_of_unlike_sites_e": {"Ca1": 1.41, "Ca2": 1.36, "Ge1": -2.35, "Ge2": -1.3}, "mean_basin_volumes_Å3": {"Ca": 14.7, "Al": 9.9, "Ge": 33.9}}, "ground_state": {"method": "r²SCAN", "program": "our DFT code", "energy_above_hull_meV_per_atom": 28, "magnetic_order": "none"}, "notes_on_the_results": {"notes": ["The remaining notes are on the crystal's structure and ground state.", "The ground state's bands, in r²SCAN, touch or overlap only slightly, and that functional can close a real gap."]}, "run_times": {"this_property": ["Our DFT code, r²SCAN single point with Bader charges (9 atoms, 480 k-points): 11 s on 16 vCPUs (AMD EPYC)."]}}